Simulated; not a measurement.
{"material": "Fe(110) on TaN-ended TaN(10−11) (tungsten carbide structure)", "family": "metal films on conducting carbides and nitrides", "design": {"metal": "Fe(110)", "substrate": "theta-TaN(10-11):TaN"}, "interface": "Fe(110) on TaN-ended TaN(10−11) (tungsten carbide structure)", "metal_structure": "bcc", "model": "A clean film on a clean face, at 0 K. It is strained to a common cell with at least six of its atoms to a layer, and never to a smaller one or a multiple of that, even where the two lattices match, so it usually meets the face at many different sites. The work of adhesion is the work to part them, or twice the metal's surface energy if that is less. The contact angle follows from it by the Young–Dupré equation.", "method": "r²SCAN+rVV10 with PAW at 450 eV, in the DFT code. The learned potential PET-MAD searched for the face's reconstruction and the film's placing, and DFT relaxed the lowest that it found, with the ceramic's lower half held and the film's outer layers rigid. There is no dipole correction. Each material's crystal and surface energy, and an insulator's band edges, were calculated once beforehand, and aren't among this design's timed runs.", "check_against_measurements": {"summary": "The work of adhesion was compared with published wetting, mostly read at second hand (Samsonov 1980, Xiao 1996, Nicholas 1998, Frage 2002, and others). Nearly all is of liquid drops, whose works were divided by 0.78, the median ratio of the liquids' measured tensions to the calculated surface energies. Only six pairs on these crystals were scored, too few for a verdict. Changes between Ag, Cu, Co and Ni on TiN were 0.89 J/m² off, against 1.68 for predicting none. The one change of substrate was 2.7 J/m² off, against a single doubtful angle for Co on ZrN, so the least change is supported only for a change of metal. On TiN and TiC, Ag, Cu, Co and Sn came out 0.5 to 1.2 J/m² too high. Pairs that reacted in the laboratory or were disputed were left out, though some are allowed here, such as Co on TiC. The angle was not scored, and the height is unchecked. Those six are all on the rock salt structure. Two that were found later, Cu on Mo₂C and Ag on Ti₂SnC, were missed by 0.1 and 0.2 J/m². The second was calculated to wet fully, so its value is just twice silver's surface energy. The other structures are unchecked, as are films of Sb, Bi and compounds.", "properties": {"work of adhesion": {"bar": "missed, with an error in a change of 1.30 J/m² where at most 0.45 was allowed, on 4 independent changes where 8 were needed", "least_change_taken_as_resolved": "1.5 J/m²"}}}, "warnings": ["This face's ending names its highest atoms, or an ionic crystal's highest cation, which needn't make up its whole outer plane.", "PET-MAD has no spin and distorts iron films, so this placing is little better than random. A defect left in the film can lower the work by about 0.25 J/m².", "The pair was screened for reactions by a potential with no spin, which can miss this metal's."], "caution": "Some of these results are doubtful; see the notes after them.", "work_of_adhesion_J_per_m2": 4.08, "work_to_part_J_per_m2": 4.08, "work_to_part_before_sides_relax_J_per_m2": 4.38, "work_to_part_by_PET_MAD_J_per_m2": 4.68, "given_back_as_sides_relax_J_per_m2": {"film": 0.18, "ceramic": 0.11}, "contact_angle_degrees": 64, "metal_surface_energy_J_per_m2": 2.84, "ceramic_surface_energy_mean_of_both_faces_J_per_m2": 3.71, "first_layer_above_highest_ceramic_atom_angstrom": 1.96, "first_layer_to_nearest_ceramic_atom": {"Fe–N": {"least_angstrom": 2.02, "mean_angstrom": 2.38, "film_atoms": 8, "film_atoms_near_the_least": 5, "near_means_within_angstrom": 0.35}, "Fe–Ta": {"least_angstrom": 2.48, "mean_angstrom": 2.65, "film_atoms": 8, "film_atoms_near_the_least": 8, "near_means_within_angstrom": 0.35}}, "in_the_top_angstrom_of_a_cell_of_the_bare_face": "1 N and 1 Ta", "area_angstrom2": 45.0, "film_principal_strains": [0.0223, -0.0455], "angle_as_laid_between_film_shortest_in_plane_bond_and_face_shortest_repeat_degrees": 11.4, "k_mesh": [5, 3, 1], "crystals": ["TaN is indexed in P-6m2, with a = 2.930 Å, c = 2.880 Å, as DFT relaxed it. It started from the Crystallography Open Database's entry 1538016, which PET-MAD relaxed first."], "structure_relaxed_by_PET_MAD": {"cell_angstrom": [[5.153, -2.737, 0.0], [6.127, 5.474, 0.0], [0.0, 0.0, 26.451]], "elements": ["N", "N", "N", "N", "Ta", "Ta", "Ta", "Ta", "N", "N", "N", "N", "Ta", "Ta", "Ta", "Ta", "N", "N", "N", "N", "Ta", "Ta", "Ta", "Ta", "N", "N", "N", "N", "Ta", "Ta", "Ta", "Ta", "N", "N", "N", "N", "Ta", "Ta", "Ta", "Ta", "Fe", "Fe", "Fe", "Fe", "Fe", "Fe", "Fe", "Fe", "Fe", "Fe", "Fe", "Fe", "Fe", "Fe", "Fe", "Fe", "Fe", "Fe", "Fe", "Fe", "Fe", "Fe", "Fe", "Fe", "Fe", "Fe", "Fe", "Fe", "Fe", "Fe", "Fe", "Fe"], "positions_angstrom": [[1.047, 0.309, 13.358], [5.109, 0.379, 13.272], [4.071, 3.122, 13.23], [8.252, 3.159, 13.306], [3.145, 1.206, 13.135], [7.239, 1.208, 13.234], [6.182, 3.924, 13.162], [4.189, -1.53, 13.117], [7.25, -0.371, 11.512], [6.218, 2.376, 11.519], [10.32, 2.377, 11.493], [3.138, -0.366, 11.478], [1.105, 0.416, 11.198], [5.223, 0.426, 11.194], [4.169, 3.167, 11.178], [8.282, 3.161, 11.183], [5.26, -1.13, 9.6], [4.213, 1.607, 9.596], [8.313, 1.605, 9.592], [7.269, 4.344, 9.596], [7.313, -0.345, 9.279], [6.268, 2.392, 9.279], [10.376, 2.392, 9.279], [3.204, -0.345, 9.279], [2.211, 0.843, 7.664], [6.319, 0.843, 7.664], [5.274, 3.58, 7.664], [9.383, 3.58, 7.664], [5.299, -1.114, 7.373], [4.254, 1.623, 7.373], [8.363, 1.623, 7.373], [7.318, 4.36, 7.373], [0.232, 0.087, 5.837], [4.34, 0.087, 5.837], [3.295, 2.825, 5.837], [7.404, 2.825, 5.837], [2.231, 0.85, 5.5], [6.339, 0.85, 5.5], [5.294, 3.588, 5.5], [9.403, 3.588, 5.5], [9.517, 0.138, 15.083], [11.813, 0.567, 15.509], [13.514, 1.983, 14.673], [16.059, 2.87, 15.16], [12.241, -1.814, 15.665], [14.157, -0.267, 15.029], [11.5, 3.129, 15.257], [13.76, 4.081, 15.602], [8.56, 0.172, 17.181], [10.331, 1.66, 16.892], [12.812, 2.296, 17.019], [15.072, 3.355, 17.224], [10.758, -0.791, 17.035], [13.213, -0.237, 17.182], [14.965, 1.212, 16.675], [17.219, 2.076, 17.032], [9.467, -0.816, 18.933], [11.643, 0.211, 18.933], [13.819, 1.238, 18.933], [15.995, 2.264, 18.933], [12.044, -2.184, 18.933], [14.22, -1.158, 18.933], [11.242, 2.606, 18.933], [13.418, 3.633, 18.933], [8.179, -0.131, 20.951], [10.355, 0.895, 20.951], [12.531, 1.922, 20.951], [14.707, 2.948, 20.951], [10.755, -1.5, 20.951], [12.931, -0.473, 20.951], [15.107, 0.553, 20.951], [17.283, 1.58, 20.951]]}, "structure_relaxed_by_DFT": {"cell_angstrom": [[5.153, -2.737, 0.0], [6.127, 5.474, 0.0], [0.0, 0.0, 26.451]], "elements": ["N", "N", "N", "N", "Ta", "Ta", "Ta", "Ta", "N", "N", "N", "N", "Ta", "Ta", "Ta", "Ta", "N", "N", "N", "N", "Ta", "Ta", "Ta", "Ta", "N", "N", "N", "N", "Ta", "Ta", "Ta", "Ta", "N", "N", "N", "N", "Ta", "Ta", "Ta", "Ta", "Fe", "Fe", "Fe", "Fe", "Fe", "Fe", "Fe", "Fe", "Fe", "Fe", "Fe", "Fe", "Fe", "Fe", "Fe", "Fe", "Fe", "Fe", "Fe", "Fe", "Fe", "Fe", "Fe", "Fe", "Fe", "Fe", "Fe", "Fe", "Fe", "Fe", "Fe", "Fe"], "positions_angstrom": [[1.002, 0.39, 13.347], [5.084, 0.36, 13.286], [4.063, 3.108, 13.283], [8.202, 3.128, 13.338], [3.149, 1.189, 13.066], [7.264, 1.2, 13.148], [6.216, 3.955, 13.122], [4.19, -1.537, 13.07], [7.269, -0.366, 11.499], [6.226, 2.376, 11.518], [10.321, 2.372, 11.496], [3.148, -0.372, 11.48], [1.105, 0.424, 11.189], [5.222, 0.424, 11.187], [4.177, 3.161, 11.184], [8.277, 3.161, 11.187], [5.256, -1.13, 9.586], [4.212, 1.607, 9.587], [8.318, 1.608, 9.588], [7.273, 4.345, 9.587], [7.313, -0.345, 9.279], [6.268, 2.392, 9.279], [10.376, 2.392, 9.279], [3.204, -0.345, 9.279], [2.211, 0.843, 7.664], [6.319, 0.843, 7.664], [5.274, 3.58, 7.664], [9.383, 3.58, 7.664], [5.299, -1.114, 7.373], [4.254, 1.623, 7.373], [8.363, 1.623, 7.373], [7.318, 4.36, 7.373], [0.232, 0.087, 5.837], [4.34, 0.087, 5.837], [3.295, 2.825, 5.837], [7.404, 2.825, 5.837], [2.231, 0.85, 5.5], [6.339, 0.85, 5.5], [5.294, 3.588, 5.5], [9.403, 3.588, 5.5], [9.368, -0.176, 15.22], [11.586, 0.634, 15.521], [13.678, 1.818, 15.124], [15.887, 2.843, 15.248], [11.907, -1.671, 15.569], [14.119, -0.546, 15.15], [11.213, 3.068, 15.327], [13.295, 4.228, 15.328], [8.092, 0.369, 17.388], [10.221, 1.448, 17.359], [12.439, 2.437, 17.342], [14.593, 3.464, 17.324], [10.605, -0.967, 17.41], [12.865, 0.034, 17.4], [14.996, 1.092, 17.294], [17.159, 2.088, 17.365], [9.356, -0.296, 19.389], [11.532, 0.731, 19.389], [13.708, 1.757, 19.389], [15.884, 2.784, 19.389], [11.932, -1.664, 19.389], [14.108, -0.638, 19.389], [11.131, 3.126, 19.389], [13.307, 4.152, 19.389], [8.068, 0.388, 21.408], [10.244, 1.415, 21.408], [12.42, 2.441, 21.408], [14.596, 3.468, 21.408], [10.644, -0.98, 21.408], [12.82, 0.046, 21.408], [14.996, 1.073, 21.408], [17.172, 2.099, 21.408]]}, "notes_on_the_results": {"warnings": ["Some of the ceramic's atoms have moments in the joined cell, so its bare slab was relaxed with spin too, from those moments. That lowered it by 0.21 J/m², with moments that ended at up to 0.20 μB. The work to part allows for this, though only roughly, since the two cells' moments needn't be arranged alike. The ceramic's surface energy doesn't."]}, "run_times": ["search of a film's placings with PET-MAD (72 atoms): 58 s on 16 vCPUs (Intel Xeon).", "r²SCAN+rVV10 relaxation of a slab, 6 runs (32 to 72 atoms): 52 to 3,539 s each on 16 vCPUs (AMD EPYC, Intel Xeon)."]}